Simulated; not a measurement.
{"formula": "Hf2CrFe3", "space_group": "R-3m", "property": "plasma frequency and Fermi velocity", "method": {"name": "r²SCAN", "program": "The DFT code and BoltzTraP2 26.3.1", "known_error": "In our tests on 28 metals, its plasma frequencies missed the measured ones by 13% in the median and were mostly too high, most of all in the magnets Fe and FeSn, at 1.7 and 2.6 times the measured."}, "notes": ["BoltzTraP2 interpolated the bands from 396 irreducible k-points. The sums over the Fermi surface are at 300 K, without spin–orbit coupling. The plasma frequency is Drude's, unscreened. All electrons are taken to have one mean free path λ, which isn't calculated. Correlations that make electrons heavier are left out.", "These are the figures of the magnetic order that is given, and can change much with that order.", "The remaining notes are on the crystal's structure and ground state.", "r²SCAN puts the magnetic metals Cr, Fe and Co too low in energy beside many of their compounds, so one that has been made can seem unstable, most of all where that element is among its competing phases.", "r²SCAN can give a metal moments that are too large, or that the real one lacks, and can choose the wrong order."], "caution": "The crystal's structure or ground state is in some doubt; see the notes after the results.", "values": {"plasma_frequency_eV": 2.42, "rms_fermi_velocity_1e5_m_per_s": 2.05, "resistivity_times_mean_free_path_1e-16_ohm_m2": 18.9, "lowest_plasma_frequency_eV": 1.65, "highest_plasma_frequency_eV": 2.73, "resistivity_times_mean_free_path_along_best_axis_1e-16_ohm_m2": 15.4, "resistivity_times_mean_free_path_along_worst_axis_1e-16_ohm_m2": 34.3}, "structure": {"cell": {"a": 4.975, "c": 12.175}, "sites": [["Hf", "6c", 0, 0, 0.3754], ["Cr", "3a", 0, 0, 0], ["Fe", "9d", 0.5, 0, 0.5]], "relaxed_in": "r²SCAN", "starting_structure": "a calculated one from the Alexandria database"}, "ground_state": {"method": "r²SCAN", "program": "dft", "energy_above_hull_meV_per_atom": 94, "magnetic_order": "antiferromagnetic"}, "notes_on_the_results": {"notes": ["The plasma frequency is 2.73 eV in the ab plane and 1.65 along c, with a root mean square of 2.42. On their own k-mesh, these sums have 0.78 states per eV and atom at the Fermi level.", "The resistivity times λ is 15.4 × 10⁻¹⁶ Ω m² in the ab plane and 34.3 along c, with a harmonic mean of 18.9.", "The remaining notes are on the crystal's structure and ground state.", "In its magnetic order, a distortion shifts atoms by up to 0.01 Å, which is averaged out in the structure that is given."]}, "run_times": {"this_property": ["r²SCAN single point with band energies, 5 runs (12 atoms, 512 k-points, spin-polarised): from 31 s (bands at 58 k-points) to 1.7 min (bands at 396 k-points) on 16 vCPUs (AMD EPYC), summing to 5.9 min.", "BoltzTraP2, band interpolation and Boltzmann transport, 3 runs (12 atoms, 12 bands): from 5 s (58 irreducible k-points) to 6 s (396 irreducible k-points) on 4 vCPUs (AMD EPYC), summing to 16 s.", "Together these used 96 vCPU-minutes."]}}